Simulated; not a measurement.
{"formula": "Ag3PdBr7", "space_group": "Cm", "property": "relaxed structure and formation energy", "method": {"name": "r²SCAN+rVV10", "program": "dft"}, "notes": ["The hull is built from a list of measured and predicted phases of these elements, in the same method. Most of those were relaxed by a learned potential and then loosely by DFT, which in a few left the potential's cell as it was.", "In our tests the cohesive energies of 22 transition metals missed by 0.4 eV per atom on average, and a compound carries its elements' errors in proportion.", "A label such as Ag1 counts that element's sites, in the structure's order.", "The formation energy is relative to fcc Ag, fcc Pd (ferromagnetic in r²SCAN+rVV10, unlike the real metal; the moments lower that metal by about 10 meV per Pd atom) and solid Br₂.", "Our list of phases has no other structure of this formula, so none was compared.", "r²SCAN+rVV10 puts Cu's and Ag's filled d levels too high, so such a compound's gap is typically 1 to 2 eV too narrow, and can close."], "caution": "Some of these results are doubtful; see the notes after them.", "structure": {"cell": {"a": 12.425, "b": 7.572, "c": 7.539, "beta": 120.8}, "sites": [["Ag", "2a", 0, 0, 0], ["Ag", "4b", 0.1787, 0.2634, 0.5037], ["Pd", "2a", 0.5817, 0, -0.0452], ["Br", "2a", 0.468, 0, 0.1442], ["Br", "2a", 0.7148, 0, 0.7873], ["Br", "2a", 1.0202, 0, 0.3706], ["Br", "4b", 0.2219, 0.2604, 0.1825], ["Br", "4b", 0.4407, 0.2324, 0.7122]], "relaxed_in": "r²SCAN+rVV10", "before_relaxation": {"source": "a calculated one from the Alexandria database", "space_group": "Cm", "cell": {"a": 13.839, "b": 8.031, "c": 7.302, "beta": 119.85}, "sites": [["Ag", "2a", 0, 0, 0], ["Ag", "4b", 0.1038, 0.2759, 0.5209], ["Pd", "2a", 0.5757, 0, 0.0124], ["Br", "2a", 0.4519, 0, 0.1714], ["Br", "2a", 0.6947, 0, 0.8287], ["Br", "2a", 0.9895, 0, 0.3573], ["Br", "4b", 0.2005, 0.2793, 0.2634], ["Br", "4b", 0.4553, 0.2247, 0.7597]]}}, "values": {"formation_energy_eV_per_atom": -0.332, "energy_above_hull_meV_per_atom": 56, "cohesive_energy_eV_per_atom": 2.54, "band_gap_eV": 0.23, "gap_is_direct": false, "least_direct_gap_eV": 0.5, "density_g_per_cm3": 5.39, "volume_Å3_per_atom": 27.69, "magnetic_order": "none", "dimensions_of_bonding": 3, "is_polar": true, "nearest_neighbours_Å": {"Pd–Br": 2.47, "Ag–Br": 2.61}, "neighbours": {"Ag1": "6 Br at 2.67 to 3.08 Å [distorted AgBr₆ trigonal prism]", "Ag2": "5 Br (4 at 2.61 to 2.81 and 1 at 3.18 Å) [distorted AgBr₅ square pyramid]", "Pd": "6 Br at 2.47 to 2.54 Å [PdBr₆ octahedron, angles 87 to 93°]", "Br1": "1 Pd at 2.47 Å and 2 Ag at 3.18 Å", "Br2": "1 Pd at 2.54 Å and 3 Ag (2 at 2.65 and 1 at 3.05 Å)", "Br3": "3 Ag (2 at 2.61 and 1 at 2.67 Å)", "Br4": "1 Pd at 2.49 Å and 2 Ag at 2.74 and 3.08 Å", "Br5": "1 Pd at 2.50 Å and 2 Ag at 2.78 and 2.81 Å"}, "shortest_distances_of_other_pairs_Å": {"Ag–Ag": 3.58, "Ag–Pd": 3.98}, "lowest_mixture_of_other_formulas": [{"formula": "Ag2PdBr6", "space_group": "R-3", "share_of_atoms": 0.643, "formation_energy_eV_per_atom": -0.377, "structure_is_from": "our own calculations"}, {"formula": "Ag5Br6", "space_group": "C2/m", "share_of_atoms": 0.286, "formation_energy_eV_per_atom": -0.418, "structure_is_from": "Alexandria"}, {"formula": "Pd3Br8", "space_group": "P4_32_12", "share_of_atoms": 0.071, "formation_energy_eV_per_atom": -0.371, "structure_is_by_analogy": true}], "energy_above_that_mixture_meV_per_atom": 56}, "notes_on_the_results": {"notes": ["DFT reaches this structure both by itself and after a learned potential has taken the relaxation's first steps. No distortion of lower symmetry was looked for, except any that an order of spins or orbitals brings, so the crystal may be unstable against one.", "With a gap as narrow as this crystal's, r²SCAN+rVV10 can put the wrong valley lowest, as it does in Ge.", "The crystal's relaxation moved far from the starting structure.", "Through its 6 Br, Ag1 shares edges with 4 Ag and 2 Pd, and a corner with 1 Pd. Through its 5 Br, Ag2 shares edges with 3 Ag and 1 Pd, and corners with 1 Ag (Ag–Br–Ag 99°) and 2 Pd. Through its 6 Br, Pd shares edges with 4 Ag, and corners with 5 Ag.", "The crystal's strongest bonds, judged by their lengths, formed layers before its relaxation, and now form a three-dimensional network. A bond that joins them, Ag–Br, has shortened from 4.29 to 2.81 Å.", "No lower state came from starting with parallel or opposed spins.", "The band gap is indirect, from Γ to the zone-boundary point k = (1, 0, −0.5). The least direct gap lies at the zone-boundary point k = (1, 0, −0.5). Here k is in the reciprocal axes of the conventional cell."], "on_the_method": {"known_error": "On compounds with a large volume per atom in our tests, it missed measured formation enthalpies by 0.06 eV per atom and volumes by 1.7% on average. Its competing phases and elements may have used any of our builds. Put on one zero, their energies agreed within 0.13 meV per atom in nine of ten, but about one magnetic run in fifty ended in another state."}}, "run_times": {"relaxation_and_ground_state": ["The learned potential PET-MAD, first guess at the structure, which DFT may not use (11 atoms): 12 s on 4 vCPUs (AMD EPYC).", "r²SCAN+rVV10 single point, 4 runs (11 atoms): from 22 s to 43 s (both of those: 30 k-points, spin-polarised) on 4 vCPUs (Intel Xeon), summing to 2.1 min.", "r²SCAN+rVV10 single point, 5 runs (11 atoms): from 12 s (5×5×5 k-mesh) to 20 s (192 k-points) on 16 vCPUs (Intel Xeon), summing to 76 s.", "r²SCAN+rVV10 relaxation, 5 runs (11 atoms): from 5 s (36 k-points, 2 steps) to 70 s (144 k-points, 14 steps) on 16 vCPUs, summing to 2.0 min.", "r²SCAN+rVV10 single point with band energies, 2 runs (11 atoms, 75 k-points): 12 s (bands at 25 k-points) and 14 s (bands at 145 k-points) on 16 vCPUs.", "Together these used 69 vCPU-minutes."]}}